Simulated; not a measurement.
{"formula": "CrRh2", "space_group": "P6_3/mmc", "property": "optical response and colour of a metal", "method": {"name": "r²SCAN", "program": "dft", "known_error": "In our tests on 21 metals, its reflectance near 633 nm missed the measured one by 4 percentage points in the median, but by 19 to 28 in copper, TiN and AuAl₂, and in an earlier test by 38 in VN."}, "notes": ["The spectrum is that of independent particles, without local fields or spin–orbit coupling. The free electrons' damping isn't calculated, but taken as 0.1 eV. The transitions between bands are smeared by 0.1 eV, and their lifetimes, which would smooth peaks and dips, are left out.", "A reflectance is a flat surface's at normal incidence, and the colour is that of its mirror reflection in daylight. They and ε are means over polarisations. The film is free-standing and has that mean ε, and the sunlight is AM1.5G. The sphere is far smaller than the wavelength, and a value for a range is a mean over photon energy.", "These are the figures of the magnetic order that is given, and can change much with that order. The plasma energy and colour can be far off if the moments are false. Its magnetic order, with its orbitals, has less symmetry than the structure, and so adds to any difference between polarisations. Domains, or warmth, would average that part out.", "The lowest plasmon is taken as the first energy at which ε₁ rises through zero with an ε₂ under 2, or under 5 if that zero is sharp. The strongest peak of energy loss can lie far higher. Over 8 eV ε₁ often grazes zero, so the plasmon can be many eV wide, and another zero could have counted. Its energy hasn't been tested against measurement.", "The remaining notes are on the crystal's structure and ground state.", "r²SCAN puts the magnetic metals Cr, Fe and Co too low in energy beside many of their compounds, so one that has been made can seem unstable, most of all where that element is among its competing phases.", "r²SCAN can give a metal moments that are too large, or that the real one lacks, and can choose the wrong order."], "caution": "The crystal's structure or ground state is in some doubt; see the notes after the results.", "structure": {"cell": {"a": 2.697, "c": 12.861}, "sites": [["Cr", "2b", 0, 0, 0.25], ["Rh", "4f", "1/3", "2/3", 0.0912]], "relaxed_in": "r²SCAN", "starting_structure": "a calculated one from the Alexandria database"}, "values": {"unscreened_plasma_energy_of_free_electrons_eV": 6.01, "polarisation_of_plasmon_and_onset": "across c", "lowest_plasmon_eV": 9.27, "interband_onset_eV": null, "reflectance_percent": {"450 nm": 69, "550 nm": 70, "633 nm": 69, "650 nm": 70}, "permittivity_at_633_nm": {"ε1": -11, "ε2": 36}, "interband_ε2": {"0.5 eV": 97, "0.75 eV": 68, "1 eV": 58, "1.25 eV": 53, "1.5 eV": 49, "2 eV": 36, "3 eV": 21, "5 eV": 7.0}, "plasmonic_quality_−ε1/ε2_at_633_nm": 0.31, "colour_CIELAB": {"L*": 87, "a*": -1, "b*": 0, "C*": 1}, "sunlight_absorbed_by_an_opaque_piece_percent": 28, "daylight_through_a_10_nm_film_percent": 11, "width_of_hyperbolic_range_eV": null, "absorption_of_a_small_sphere_in_water_um2_per_um3": {"400 to 700 nm": 8.3, "700 to 1350 nm": 2.4}, "mean_interband_ε2_from_800_to_2500_nm": 62}, "ground_state": {"method": "r²SCAN", "program": "dft", "energy_above_hull_meV_per_atom": 66, "magnetic_order": "antiferromagnetic"}, "notes_on_the_results": {"notes": ["The free electrons' plasma energy is 6.01 eV (7.2 across c and 2.3 along c). The plasmon is given for light polarised across c, where the crystal conducts best. With the transitions between bands, the lowest plasmon lies at 9.27 eV, where that polarisation's ε₁ rises through zero and ε₂, with the free electrons' part, is 1.2.", "For light polarised across c, the ε₂ of the transitions between bands is already over 1 at 0.3 eV, the lowest energy that is looked at, so no onset is given. A clear window, in which it stays under 1 just above the plasmon, is looked for only where the plasmon lies under 5 eV.", "At 633 nm, depending on the polarisation, the reflectance runs from 65 to 73%, a contrast of 8 points.", "The absorption of a small sphere of it in water has no strong, clear peak between 0.5 and 5 eV, but rises to 62 μm² per μm³ by 5 eV. The sphere's plasmon needs ε₁ near −3.5 and a small ε₂.", "From 0.3 eV, the lowest energy that is looked at, to 1.69 eV, ε₁ is negative for one polarisation and positive for another. But to count as hyperbolic it has to be larger in size than ε₂ in both, and no such range is 0.05 eV wide. Within that stretch it comes nearest at 0.43 eV, where ε is −277 + 180i across c and 54 + 114i along c.", "The order of its spins splits polarisations that the structure makes alike, so its contrast between polarisations and any hyperbolic range may owe something to that order, and aren't given as values.", "The remaining notes are on the crystal's structure and ground state.", "Another structure of this formula, one from Alexandria in space group Pnma, lies 14 meV per atom below the crystal.", "In its magnetic order, a distortion strains the crystal by up to 0.6% and shifts atoms by up to 0.02 Å, which is averaged out in the structure that is given."]}, "run_times": {"this_property": ["r²SCAN single point with independent-particle optics (12 atoms, 576 k-points, 288-point k-mesh for the optics, 213 bands, k·p interpolation between the k-points, spin-polarised): 1.9 min on 16 vCPUs (AMD EPYC)."]}}